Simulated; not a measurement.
{"formula": "FeRh3Sb8", "space_group": "P2/m", "property": "Mössbauer parameters", "of": {"nucleus": "121Sb"}, "method": {"name": "r²SCAN", "program": "dft", "known_error": "In our tests its isomer shifts missed 16 measured ones by 0.5 mm/s on average, and its quadrupole couplings missed 83 measured ones of various elements, three of them Sb's, by 10% in the median."}, "notes": ["The parameters are for atoms at rest. Velocities are for the γ ray of 37.13 keV. The coupling is eQVzz, for the ground level's tabulated quadrupole moment Q of −543 mb (Stone, IAEA, INDC(NDS)-0833, 2021). A site's number counts its element's sites in the structure's order.", "The hyperfine field rests on the calculated magnetic order, leaves out its orbital and dipolar parts, and isn't given as a value. At Sb in Pd₂MnSb it was 15% too large (Phys. Rev. C 13, OSTI 7362589).", "The isomer shift is against InSb, from the density at the nucleus by a straight line that is fitted to the measured shifts of 16 sites. In our tests that line put InSb itself at +0.47 mm/s, and not at zero. How well it ranks similar crystals hasn't been tested.", "Spin–orbit coupling is left out, which can move the gradients at and beside Sb. In our tests it moved some heavy elements' by next to nothing, and Bi's in Bi₂Se₃ by over half.", "The gradients are those of the magnetic state, whose order, uneven filling of the orbitals or slight distortion can give a site a gradient or an asymmetry that the structure's symmetry forbids.", "The remaining notes are on the crystal's structure and ground state.", "r²SCAN puts the magnetic metals Cr, Fe and Co too low in energy beside many of their compounds, so one that has been made can seem unstable, most of all where that element is among its competing phases.", "r²SCAN can give a metal moments that are too large, or that the real one lacks, and can choose the wrong order."], "values": {"sites": {"Sb1": {"isomer_shift_mm_per_s": -0.39, "quadrupole_coupling_mm_per_s": 8.4, "Vzz_1e21_V_per_m2": -19.2, "asymmetry": 0.15, "Vzz_axis": "at 16° to its shortest bond (to Rh)", "contact_hyperfine_field_T": null}, "Sb2": {"isomer_shift_mm_per_s": -0.39, "quadrupole_coupling_mm_per_s": 7.5, "Vzz_1e21_V_per_m2": -17.1, "asymmetry": 0.47, "Vzz_axis": "at 16° to its shortest bond (to Fe)", "contact_hyperfine_field_T": null}, "Sb3": {"isomer_shift_mm_per_s": -0.53, "quadrupole_coupling_mm_per_s": 8.7, "Vzz_1e21_V_per_m2": -19.8, "asymmetry": 0.0, "Vzz_axis": "towards a neighbouring Rh", "contact_hyperfine_field_T": null}, "Sb4": {"isomer_shift_mm_per_s": -0.33, "quadrupole_coupling_mm_per_s": 7.97, "Vzz_1e21_V_per_m2": -18.2, "asymmetry": 0.43, "Vzz_axis": "at 15° to its shortest bond (to Rh)", "contact_hyperfine_field_T": null}}, "mean_isomer_shift_mm_per_s": -0.41}, "structure": {"cell": {"a": 5.671, "b": 3.564, "c": 13.175, "beta": 89.93}, "sites": [["Fe", "1a", 0, 0, 0], ["Rh", "1c", 0, 0, 0.5], ["Rh", "2n", 0.4999, 0.5, 0.2493], ["Sb", "2m", 0.1962, 0, 0.3186], ["Sb", "2m", 0.194, 0, 0.8198], ["Sb", "2n", 0.3, 0.5, 0.0687], ["Sb", "2n", 0.3044, 0.5, 0.5692]], "relaxed_in": "r²SCAN", "starting_structure": "a calculated one, made by putting other elements into a structure from the Materials Project or the Crystallography Open Database and relaxing it with the learned potential PET-OMat"}, "ground_state": {"method": "r²SCAN", "program": "dft", "energy_above_hull_meV_per_atom": 79, "magnetic_order": "antiferromagnetic"}, "notes_on_the_results": {"notes": ["At Sb1 the calculation gives a contact hyperfine field of size 2.8 T.", "At Sb2 the calculation gives a contact hyperfine field of size 0.1 T.", "At Sb3 the calculation gives a contact hyperfine field of size 12.1 T.", "At Sb4 the calculation gives a contact hyperfine field of size 2.7 T.", "By Löwdin's projections, Sb1's valence shell holds 1.67 s and 3.21 p electrons, of which the p orbital along the axis of Vzz holds 1.18 electrons, and the two across it 1.02 each on average; Sb3's valence shell holds 1.72 s and 3.36 p electrons, of which the p orbital along the axis of Vzz holds 1.24 electrons, and the two across it 1.06 each on average; Sb4's valence shell holds 1.67 s and 3.23 p electrons, of which the p orbital along the axis of Vzz holds 1.18 electrons, and the two across it 1.03 each on average. These counts move charge from anions to cations, so they compare only between sites with like neighbours, and to about 0.03 electron. In our tests an imbalance of under 0.2 electron followed the gradient poorly. In a few test crystals an s electron was worth about −19 mm/s of shift, and a p electron +1."]}, "run_times": {"this_property": ["r²SCAN single point with electric field gradients, 2 runs (24 atoms, spin-polarised): 71 s (168 k-points) and 1.8 min (360 k-points) on 16 vCPUs (AMD EPYC).", "r²SCAN single point (24 atoms, 168 k-points, spin-polarised): 3.1 min on 16 vCPUs (Intel Xeon).", "Together these used 96 vCPU-minutes."]}}